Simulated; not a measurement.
{"formula": "SrTe", "space_group": "Fm-3m", "property": "cell", "units": {"volume": "Å³ per atom", "a": "Å"}, "notes": ["A calculated cell leaves out zero-point and thermal expansion, unless its method names them.", "The starting structure is a calculated one from the Materials Project, with 2 atoms in the primitive cell.", "A method without structure_from relaxed the crystal itself. Its time sums all of its runs on this crystal, with any search of magnetic orders. A method with structure_from starts from that ground state, whose runs its time leaves out, and so does one with relaxed_again_from, which then relaxes the crystal by its own method. Runs on elements and free atoms, which many crystals share, are mostly left out too. Machines differ, so like runs' times can differ severalfold. K-points are counted before symmetry."], "calculated": {"the local density approximation": [{"method": "LDA", "program": "our DFT code", "values": {"volume": 34.77, "a": 6.528}, "vCPU_hours": 0.013, "longest_run": "Our DFT code, LDA relaxation (2 atoms, 5×5×5 k-mesh, 5 steps): 5 s on 4 vCPUs (Intel Xeon)"}], "GGAs": [{"method": "AM05", "program": "VASP 6.6.1", "values": {"volume": 36.66, "a": 6.644}}, {"method": "BLYP", "program": "our DFT code", "values": {"volume": 39.9, "a": 6.834}, "vCPU_hours": 0.017, "longest_run": "Our DFT code, BLYP relaxation (2 atoms, 5×5×5 k-mesh, 5 steps): 5 s on 4 vCPUs (Intel Xeon)"}, {"method": "PBE", "program": "VASP 6.6.1", "values": {"volume": 37.95, "a": 6.721}}, {"method": "PBE", "program": "our DFT code", "values": {"volume": 37.91, "a": 6.718}, "vCPU_hours": 0.012, "longest_run": "Our DFT code, PBE relaxation (2 atoms, 5×5×5 k-mesh, 4 steps): 3 s on 4 vCPUs (AMD EPYC)"}, {"method": "PBEsol", "program": "our DFT code", "values": {"volume": 36.04, "a": 6.607}, "vCPU_hours": 0.016, "longest_run": "Our DFT code, PBEsol relaxation (2 atoms, 8×8×8 k-mesh, 3 steps): 5 s on 4 vCPUs (Intel Xeon)"}, {"method": "PBEsol", "program": "VASP 6.6.1", "values": {"volume": 36.12, "a": 6.611}}, {"method": "revPBE", "program": "our DFT code", "values": {"volume": 39.15, "a": 6.791}, "vCPU_hours": 0.013, "longest_run": "Our DFT code, revPBE relaxation (2 atoms, 5×5×5 k-mesh, 4 steps): 3 s on 4 vCPUs (Intel Xeon)"}, {"method": "RPBE", "program": "our DFT code", "values": {"volume": 39.59, "a": 6.816}, "vCPU_hours": 0.013, "longest_run": "Our DFT code, RPBE relaxation (2 atoms, 5×5×5 k-mesh, 3 steps): 3 s on 4 vCPUs (AMD EPYC)"}, {"method": "PBEsol, at 300 K with vibrations, on the crystal relaxed again in that", "program": "Our DFT code; the learned potential PET-OMAD; the learned potential PET-MAD; the learned potential PET-OMat", "relaxed_again_from": "r²SCAN+rVV10", "calculation": "quasi-harmonic phonons", "notes": ["Learned potentials only chose its wavevectors and screened its stability."], "values": {"volume": 36.56}, "details": {"volume": "and 36.04 without them"}, "vCPU_hours": 0.35, "longest_run": "Our DFT code, PBEsol single point (8 atoms, 96 k-points): 26 s on 4 vCPUs (Intel Xeon)"}], "GGAs with dispersion forces": [{"method": "BEEF-vdW", "program": "VASP 6.6.1", "values": {"volume": 38.83, "a": 6.773}}, {"method": "optB86b-vdW", "program": "VASP 6.6.1", "values": {"volume": 36.76, "a": 6.65}}, {"method": "optB88-vdW", "program": "VASP 6.6.1", "values": {"volume": 37.23, "a": 6.678}}, {"method": "PBE+D3", "program": "our DFT code", "values": {"volume": 36.22, "a": 6.617}, "vCPU_hours": 0.014, "longest_run": "Our DFT code, PBE+D3 relaxation (2 atoms, 8×8×8 k-mesh, 3 steps): 5 s on 4 vCPUs (Intel Xeon)"}, {"method": "rev-vdW-DF2", "program": "VASP 6.6.1", "values": {"volume": 36.86, "a": 6.656}}, {"method": "revPBE+D3", "program": "our DFT code", "values": {"volume": 35.94, "a": 6.6}, "vCPU_hours": 0.016, "longest_run": "Our DFT code, revPBE+D3 relaxation (2 atoms, 5×5×5 k-mesh, 4 steps): 4 s on 4 vCPUs (Intel Xeon)"}, {"method": "rVV10", "program": "VASP 6.6.1", "values": {"volume": 38.0, "a": 6.724}}, {"method": "vdW-DF-cx", "program": "VASP 6.6.1", "values": {"volume": 36.4, "a": 6.628}}, {"method": "vdW-DF2", "program": "VASP 6.6.1", "values": {"volume": 40.12, "a": 6.847}}, {"method": "vdW-DF3-opt2", "program": "VASP 6.6.1", "values": {"volume": 36.59, "a": 6.64}}], "meta-GGAs": [{"method": "LAK", "program": "VASP 6.6.1", "values": {"volume": 39.0, "a": 6.783}}, {"method": "MS2", "program": "VASP 6.6.1", "values": {"volume": 37.27, "a": 6.681}}, {"method": "OFR2", "program": "VASP 6.6.1", "values": {"volume": 36.29, "a": 6.622}}, {"method": "revTPSS", "program": "VASP 6.6.1", "values": {"volume": 37.46, "a": 6.692}}, {"method": "r²SCAN", "program": "our DFT code", "values": {"volume": 37.7, "a": 6.706}, "vCPU_hours": 0.024, "longest_run": "Our DFT code, r²SCAN relaxation (2 atoms, 8×8×8 k-mesh, 3 steps): 5 s on 4 vCPUs (Intel Xeon)"}, {"method": "r²SCAN", "program": "VASP 6.6.1", "values": {"volume": 37.71, "a": 6.707}}, {"method": "r²SCAN", "program": "ABINIT 10.8.3", "values": {"volume": 37.69, "a": 6.705}}, {"method": "r²SCAN+D3", "program": "our DFT code", "values": {"volume": 36.96, "a": 6.662}, "vCPU_hours": 0.019, "longest_run": "Our DFT code, r²SCAN+D3 relaxation (2 atoms, 5×5×5 k-mesh, 4 steps): 4 s on 4 vCPUs (AMD EPYC)"}, {"method": "r²SCAN+D4", "program": "our DFT code", "values": {"volume": 37.26, "a": 6.68}, "vCPU_hours": 0.023, "longest_run": "Our DFT code, r²SCAN+D4 single point (2 atoms, 5×5×5 k-mesh, spin-polarised): 6 s on 4 vCPUs (Intel Xeon)"}, {"method": "r²SCAN+rVV10", "program": "our DFT code", "values": {"volume": 37.03, "a": 6.666}, "vCPU_hours": 0.05, "longest_run": "Our DFT code, r²SCAN+rVV10 relaxation (2 atoms, 5×5×5 k-mesh, 4 steps): 17 s on 4 vCPUs (AMD EPYC)"}, {"method": "r²SCAN-L", "program": "VASP 6.6.1", "values": {"volume": 37.2, "a": 6.676}}, {"method": "SCAN", "program": "VASP 6.6.1", "values": {"volume": 37.1, "a": 6.671}}, {"method": "r²SCAN+rVV10, at 300 K with vibrations", "program": "Our DFT code; the learned potential PET-OMAD; the learned potential PET-MAD; the learned potential PET-OMat", "structure_from": "r²SCAN+rVV10", "calculation": "quasi-harmonic phonons", "notes": ["Learned potentials only chose its wavevectors and screened its stability."], "values": {"volume": 37.51}, "details": {"volume": "and 37.03 without them"}, "vCPU_hours": 2.1, "longest_run": "Our DFT code, r²SCAN+rVV10 single point (8 atoms, 84 k-points): 3.1 min on 4 vCPUs (Intel Xeon)"}], "hybrid functionals": [{"method": "B3LYP", "program": "our DFT code", "values": {"volume": 39.17, "a": 6.792}, "vCPU_hours": 0.1, "longest_run": "Our DFT code, B3LYP relaxation (2 atoms, 4×4×4 k-mesh, 4 steps): 14 s on 16 vCPUs (AMD EPYC)"}, {"method": "HSE06", "program": "our DFT code", "values": {"volume": 37.58, "a": 6.699}, "vCPU_hours": 0.13, "longest_run": "Our DFT code, HSE06 single point (2 atoms, 4×4×4 k-mesh): 12 s on 16 vCPUs (AMD EPYC)"}, {"method": "HSE06", "program": "VASP 6.6.1", "values": {"volume": 37.53, "a": 6.696}}, {"method": "HSE06+D3", "program": "our DFT code", "values": {"volume": 35.34, "a": 6.563}, "vCPU_hours": 0.16, "longest_run": "Our DFT code, HSE06+D3 relaxation (2 atoms, 4×4×4 k-mesh, 4 steps): 20 s on 16 vCPUs (Intel Xeon)"}, {"method": "HSEsol", "program": "our DFT code", "values": {"volume": 36.34, "a": 6.624}, "vCPU_hours": 0.12, "longest_run": "Our DFT code, HSEsol relaxation (2 atoms, 4×4×4 k-mesh, 4 steps): 15 s on 16 vCPUs (AMD EPYC)"}, {"method": "PBE0", "program": "our DFT code", "values": {"volume": 37.55, "a": 6.698}, "vCPU_hours": 0.1, "longest_run": "Our DFT code, PBE0 relaxation (2 atoms, 4×4×4 k-mesh, 3 steps): 14 s on 16 vCPUs (AMD EPYC)"}, {"method": "r²SCAN0", "program": "our DFT code", "values": {"volume": 37.51, "a": 6.695}, "vCPU_hours": 0.15, "longest_run": "Our DFT code, r²SCAN0 relaxation (2 atoms, 4×4×4 k-mesh, 3 steps): 25 s on 16 vCPUs (AMD EPYC)"}, {"method": "r²SCANh", "program": "our DFT code", "values": {"volume": 37.7, "a": 6.706}, "vCPU_hours": 0.11, "longest_run": "Our DFT code, r²SCANh relaxation (2 atoms, 4×4×4 k-mesh, 2 steps): 16 s on 16 vCPUs (Intel Xeon)"}], "quantum Monte Carlo and coupled clusters": [{"method": "AFQMC", "program": "Our DFT code; VASP 6.6.1", "structure_from": "r²SCAN+rVV10", "calculation": "AFQMC on the volume", "qualified_as": {"volume": "in a supercell of 8 atoms, carried to the infinite crystal by the RPA"}, "uncertainty_of_the_calculation": {"volume": 0.4}, "notes": ["Our DFT code calculated the energy by auxiliary-field quantum Monte Carlo (AFQMC) at 33.50, 37.03 and 40.92 Å³ per atom, in a supercell of 8 atoms at one k-point, with a basis made from PBEsol's orbitals. VASP carried it to the infinite crystal by the random-phase approximation (RPA) on Hartree–Fock orbitals."], "values": {"volume": 36.98}}]}}